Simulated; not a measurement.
{"formula": "LiYSeS", "space_group": "R3m", "property": "spin–orbit splittings at the band edges", "method": {"name": "r²SCAN with spin–orbit coupling", "program": "dft", "known_error": "In our tests on 11 semiconductors with no atom heavier than tellurium, r²SCAN's split-off energies were typically 5% under the measured ones (in Carrier and Wei, arXiv:cond-mat/0403409), while its gaps are usually too narrow, and its spin splittings have had only one test against measurement (Sakano et al., arXiv:1205.3005)."}, "notes": ["The bands, and so the gap, were made self-consistent with spin–orbit coupling, with no atom moved.", "Coordinates of k are in the reciprocal axes of the conventional cell.", "The remaining notes are on the crystal's structure and ground state.", "The gap in r²SCAN is typically 20 to 30% too narrow, by our tests."], "values": {"r²SCAN_gap_without_the_coupling_eV": 2.2, "r²SCAN_gap_with_the_coupling_eV": 2.11, "valence_top_at": "near k = (0.03, 0.03, 0)", "conduction_bottom_at": "zone-boundary point k = (0, 0.5, 1)", "valence_spin_splitting_meV": 19, "valence_spin_splitting_coefficient_α_eV_Å": "under 0.05", "conduction_spin_splitting_meV": 0, "conduction_spin_splitting_coefficient_α_eV_Å": "under 0.05"}, "structure": {"cell": {"a": 3.986, "c": 18.999}, "sites": [["Li", "3a", 0, 0, 0], ["Y", "3a", 0, 0, 0.4957], ["Se", "3a", 0, 0, 0.2512], ["S", "3a", 0, 0, 0.7509]], "relaxed_in": "r²SCAN", "starting_structure": "a calculated one from the Open Quantum Materials Database"}, "ground_state": {"method": "r²SCAN", "program": "dft", "energy_above_hull_meV_per_atom": 6, "magnetic_order": "none"}, "notes_on_the_results": {"notes": ["Without the coupling, neither edge is a threefold level that lies clear of the other bands, so no split-off energy is given.", "Spins at the valence edge: the band's two branches lie 19 meV apart. The edge lies 0.088 Å⁻¹ from Γ, where time reversal makes them meet, and 4.4 meV higher than the band there. Near Γ they have no splitting that is linear in k, or one with a coefficient under 0.05 eV Å.", "Spins at the conduction edge: the band's two branches lie within 1 meV of each other. Near the zone-boundary point k = (0, 0.5, 1) they have no splitting that is linear in k, or one with a coefficient under 0.05 eV Å. The fit gives about 0.029, which is too small to be resolved here."]}, "run_times": {"this_property": ["r²SCAN+SOC single point with band energies (4 atoms, 108 k-points, with a search for the band edges over many further k-points): 7 s on 16 vCPUs (AMD EPYC)."]}}